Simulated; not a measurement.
{"formula": "K2SrP4O12", "space_group": "I-4", "property": "point defect", "of": {"defect": "O vacancy", "site": ["O", "8g", 0.1887, 0.7521, 0.3369]}, "method": {"name": "HSE06 supercell at one k-point, with the atoms held where r²SCAN left them after a search in PBEsol, and corrected for its size", "program": "VASP 6.6.1, with our DFT code for the band gap and the permittivities, and pydefect 0.10.1 for the correction", "known_error": "Seven anion vacancies' levels were 0.5 eV from measured ones on average."}, "notes": ["Only the nearest neighbours are listed, so longer bonds may be left out.", "The remaining notes are on the crystal's structure and ground state.", "The gap in r²SCAN is typically 20 to 30% too narrow, by our tests."], "caution": "Some of these results are doubtful; see the notes after them.", "values": {"host_band_gap_eV": 7.64, "stable_charges": [2, 0], "further_charges_may_be_stable": true, "transition_levels": [{"charges": "+2/0", "above_valence_band_eV": 2.6, "below_conduction_band_eV": 5.04}]}, "structure": {"cell": {"a": 7.441, "c": 10.164}, "sites": [["K", "4e", 0, 0, 0.1737], ["Sr", "2c", 0, 0.5, 0.25], ["P", "8g", 0.1586, 0.2193, 0.5338], ["O", "8g", 0.0535, 0.8045, 0.5651], ["O", "8g", 0.1134, 0.6926, 0.0415], ["O", "8g", 0.1887, 0.7521, 0.3369]], "relaxed_in": "r²SCAN", "starting_structure": "a measured one from the Crystallography Open Database"}, "ground_state": {"method": "r²SCAN", "program": "our DFT code", "energy_above_hull_meV_per_atom": 0, "magnetic_order": "none"}, "notes_on_the_results": {"notes": ["Charges from +2 to 0 were calculated, in a supercell of 76 atoms whose images lie 10.5 Å apart. There, at one k-point, VASP relaxed nine defect structures with PBEsol, and then, with r²SCAN, the best at each charge that the defect held. A relaxation stops, often at its first step in the second functional, once it is predicted to gain under 4 meV more in the first or 8 meV in the second, and that gain is counted. One that runs out of steps may have up to 50 meV left. The size correction (after Kumagai and Oba) uses a static permittivity of 5.5 to 6.1 by axis. Of three sites it is on the one that is lowest at a charge of +2, by 0.67 and 1.02 eV in PBEsol. Its other charges were started only there, and on another site its levels may differ.", "VASP then ran HSE06 on three of the defect's structures and on the perfect cell, with the atoms held. Those are the states that were stable in r²SCAN or might become so, and the hybrid hasn't tested any other charge. The valence-band top is the perfect cell's highest level, moved by r²SCAN's step from its k-point to the true top, and the gap of 7.6 eV is HSE06's by our DFT code.", "As the Fermi level rises through the gap, the defect's charge goes from +2 to 0. (+2/0) lies 2.60 eV above the valence-band top and 5.04 eV below the conduction-band bottom. It takes more than one electron at once (negative U), and there the charge +1 lies 0.40 eV higher. No negative state was found to be stable in the gap.", "Counting from the valence-band top, the study from r²SCAN's energies, in the same gap, has (+2/0) at 2.50 eV.", "At a charge of +2, one O atom nearby moves 3.1 Å, to lie between two empty sites, and then has 2 P at 1.65 Å, while 2 other O atoms move 2.4 to 2.9 Å. At a charge of 0, one O atom nearby moves 2.6 Å, to lie between two empty sites, and then has 2 P at 1.60 to 1.70 Å, while 2 other O atoms move 2.4 to 2.5 Å.", "At a charge of +2, HSE06 leaves a force of 0.7 eV/Å, net of any in the perfect cell, on an atom, so that state might gain up to some tenths of an eV by relaxing.", "No run was made at a negative charge, since the search stops where PBEsol shows no level of the defect's own for more electrons, so such a state isn't ruled out.", "HSE06 often makes so wide a gap too narrow, by a few tenths of an eV or, in the widest, by over 2 eV, so levels may lie further from one edge or both than is given, and one just inside the true gap may be missed."]}, "run_times": {"this_property": ["Our DFT code, r²SCAN single point (19 atoms, 45 k-points): 7 s on 4 vCPUs (Intel Xeon).", "Our DFT code, HSE06 single point with band energies (19 atoms, 16 k-points, bands at 1 k-point): 42 s on 16 vCPUs (Intel Xeon).", "Our DFT code, r²SCAN single point with band energies (19 atoms, 4×4×4 k-mesh, bands at 4 k-points): 13 s on 4 vCPUs (Intel Xeon).", "Our DFT code, r²SCAN DFPT Γ-point phonons, permittivity and Born charges with their ground state (19 atoms, 45 k-points): 7.2 min on 16 vCPUs (Intel Xeon).", "pydefect, finite-size charge corrections, 11 runs: 2 to 4 s each on 4 vCPUs, summing to 28 s.", "Its runs, timed or not, include those on the perfect crystal, and the semilocal search for the defect's structures."]}}